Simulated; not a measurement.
{"title": "Electromigration: the electrons' wind on Pt as it jumps into a vacancy of Pt2Al3", "method": "Plane-wave PAW DFT, at 570 eV with a Fermi–Dirac smearing of 0.1 eV and no spin–orbit coupling, in a cell of 90 sites at the cold lattice. r²SCAN relaxed this named jump's ends, from shaken starts, and its path, by a nudged elastic band of five images that also tried three routes to the side, and searched its start and top for lower electronic states. Other routes through the crystal weren't searched here. On a spline through that band, and with no further relaxation, 11 images (half of them by symmetry) gave self-consistent Hamiltonians on 4×4×4 k-points, which the program projected on s, p and d orbitals on 2×2×2. The highest energy is that of a parabola through the top three. The wind is from our own script, and not from that program. It sets each Hamiltonian into the infinite crystal, solves for the scattered waves at the Fermi level (broadened by 0.06 eV) to all orders, fills them as a current would with one relaxation time for all, and sums their work on the atom and its yielding neighbours. Between images it interpolates the Hamiltonians by a cubic, and takes more points of that wherever the force peaks. PBEsol, RPBE and LAK take the same path, scaled to each one's own volume of the crystal, and start from the same spin state. This is a jump in the bulk, whereas atoms in a thin line mostly move along its boundaries and faces. LAK's energies aren't given.", "our tests": "From cells of 64 sites to ones of 108 or 125, r²SCAN's K changed by 1 to 11% for the own atoms of Al, Cu and Mo, by 9 µΩ·cm (over half of a value near zero) for Rh's, and by 40% for Ni in NiAl. From about 100 sites to twice as many, it changed by 7% for that jump and by 4% for one of Al in CuAl2. Twice as many images changed it by 2% or less for Mn in Cu and Nb in Al3Nb, by 3 and 12 µΩ·cm (17% and nearly all, of values near zero) for Ir in IrAl and Rh in RhSi, and by 6 to 48% for Co in Cu, Rh, Ir, W and Co2Si, whose electronic state seems to switch on the way. A band of 11 images changed it by at most 5% in five crooked jumps, and twice the broadening raised Mo's by 11%. On unrelaxed jumps in PBEsol, a rough second route through the program's own linear response gave the force at the top within about 15% in Cu and Al and 35% in Mo. The single relaxation time is untested, and matters most where electrons and holes nearly cancel.", "lab check": "This method missed its lab check. Against 14 firmly measured effective charges times resistivities, nearly all in noble or simple metals, the main method had the wrong sign in 1 (sodium, whose cold cell distorted), and erred by a factor of 1.7 on average, with a wrong sign counted as tenfold. Against 14 less certain ones it had the wrong sign in 4, and the factor was 3.3. In transition metals its sign was wrong in 3 of 4. Most measurements include the direct force, and laboratories differ severalfold. We found none for Ru, Mo, Rh, Ir, W or a compound.", "host": {"formula": "Pt2Al3", "structure": "space group P-3m1", "space group": "P-3m1 (164)", "a, b and c in r²SCAN, Å": [4.211, 4.211, 5.194]}, "jump": {"sites": "from the Pt site to another", "length, Å": 2.98, "in units of a, b and c": [0.33, 0.67, -0.33], "its path, in r²SCAN": "With its copies this jump leads only within layers. By itself it then carries matter only that way, so K along the jump needn't be that of the drift."}, "result": {"about": "K is the current's work over the whole jump, divided by the jump's length, the charge e and the current density. It's negative where the atom is pushed along the electrons' flow, towards the anode, and K over the metal's resistivity is the wind's part of this jump's effective charge Z*. The field's direct force isn't in it. An element's measured Z* combines all the jumps that carry it through the crystal, and a solute's also has the flow of vacancies around it.", "the wind's coefficient K, in µΩ·cm, for a current along the jump": {"r²SCAN": -458, "PBEsol": -445, "RPBE": -432, "LAK": -458}, "K with the Fermi level 0.05 eV lower and higher, in r²SCAN": [-458, -455], "direction": "As calculated, with the current along the jump, the wind pushes it along the electrons' flow in each method, and their range is 6% of their mean. K's real sign may be the opposite, since this method often had the wrong sign against the few, uncertain measurements in transition metals.", "K for other currents, over the jump's length in their direction, in r²SCAN": {"along c": -596, "across c": -389}, "the size of its mean force at 10 MA/cm², in r²SCAN, eV/µm": 0.46, "the highest energy over the start, with no current, eV": {"r²SCAN": 3.14, "PBEsol": 3.08, "RPBE": 2.79}, "rates": {"about": "The common logarithm of (kT/h) exp(−E/kT), per second, for this jump once the vacancy is there, with the highest energy as E. The prefactor is assumed, so it may be a power of ten or two off. In our tests, larger cells changed such barriers by up to 7%, or by up to about 2.5 powers of ten at 105 °C.", "105 °C": {"r²SCAN": -29.0, "PBEsol": -28.2, "RPBE": -24.3}, "400 °C": {"r²SCAN": -10.4, "PBEsol": -9.9, "RPBE": -7.7}}}, "along the path, in r²SCAN": {"the atom's progress along the jump at each image, Å": [0.03, 0.25, 0.51, 0.82, 1.16, 1.49, 1.83, 2.16, 2.47, 2.74, 2.95], "energy at each image, eV": [0.0, 0.22, 0.84, 1.81, 2.74, 3.14, 2.74, 1.81, 0.84, 0.22, 0.0], "K in each stretch between images, µΩ·cm": [85, 16, -250, -729, -1151, -1149, -728, -250, 16, 86], "its nearest atoms in r²SCAN, Å": {"at the start": ["2 Al at 2.51", "1 Al at 2.52", "2 Al at 2.59", "2 Al at 2.64", "1 Al at 2.65", "2 Pt at 2.96"], "at the top": ["2 Al at 2.34", "2 Al at 2.42"]}, "the whole defect's resistivity, µΩ·cm per at.%": {"by our script, with Ziman's formula, along the jump": {"at the middle image": 53.6}}}, "series": ["The electrons' wind on the host atoms in conductors for wiring"], "structures, in r²SCAN": {"crystal": {"primitive vectors, Å": [[4.2111, 0.0, 0.0], [-2.1056, 3.6469, 0.0], [0.0, 0.0, 5.194]], "atoms, Å": ["Al 0 0 0", "Al 0 2.4313 3.3609", "Al 2.1056 1.2156 1.8331", "Pt 0 2.4313 0.8637", "Pt 2.1056 1.2156 4.3303"], "supercell, in primitive vectors": [[0, 3, 0], [-3, 0, 0], [1, 2, 2]]}, "the jump's two sites, Å": [[0.0, 2.4313, 0.8637], [0.0, 4.8626, -0.8637]], "the atom and its nearest at the start, from its first site": ["Pt 0.001 0.009 -0.034", "Al 2.065 1.239 -0.775", "Al -2.059 1.242 -0.782", "Al 0.001 0.016 2.485", "Al 0 -2.439 -0.867", "Al -0.001 2.43 0.89", "Al 2.111 -1.222 0.969", "Al -2.113 -1.221 0.969", "Al 0 -0.047 -2.685", "Pt 2.103 -1.193 -1.728", "Pt -2.106 -1.193 -1.73", "Pt 2.098 3.642 -0.034", "Pt -2.096 3.642 -0.034", "Pt -4.208 0.001 -0.002", "Pt 4.213 -0.001 0", "Pt -2.105 -3.647 0", "Pt 2.106 -3.648 0", "Pt -0.001 2.43 3.446", "Pt 2.106 -1.214 3.469", "Pt -2.109 -1.214 3.469", "Al -0.001 2.43 -4.183"], "the atom and its nearest at the top, from its first site": ["Pt 0 1.216 -0.864", "Al 2.337 1.216 -0.862", "Al -2.337 1.215 -0.865", "Al -0.002 -0.231 -2.803", "Al 0.002 2.662 1.075", "Pt 2.098 -1.206 -1.707", "Pt -2.098 3.637 -0.02", "Pt 2.103 3.639 -0.018", "Pt -2.102 -1.207 -1.709", "Al 0.001 2.349 -4.161", "Al -0.001 0.082 2.434", "Al 0.001 4.849 -0.775", "Al -0.001 -2.418 -0.953", "Al -2.223 -1.261 0.955", "Al 2.223 3.692 -2.682", "Al -2.229 3.696 -2.683", "Al 2.229 -1.265 0.955"]}, "run_times": ["r²SCAN relaxation of the perfect crystal (5 atoms): 20 s on 8 vCPUs (Intel Xeon).", "r²SCAN relaxations and nudged elastic band in the DFT code (89 atoms): 3,662 s on 16 vCPUs (Intel Xeon).", "r²SCAN single points along a jump, with their models in local orbitals, in the DFT code (89 atoms): 4,958 s on 16 vCPUs (Intel Xeon).", "PBEsol stresses of the perfect crystal, for its volume, in the DFT code (5 atoms): 37 s on 8 vCPUs (AMD EPYC).", "PBEsol single points along a jump, with their models in local orbitals, in the DFT code (89 atoms): 2,086 s on 16 vCPUs (Intel Xeon).", "RPBE stresses of the perfect crystal, for its volume, in the DFT code (5 atoms): 38 s on 8 vCPUs (AMD EPYC).", "RPBE single points along a jump, with their models in local orbitals, in the DFT code (89 atoms): 1,419 s on 16 vCPUs (Intel Xeon).", "LAK stresses of the perfect crystal, for its volume, in the DFT code (5 atoms): 61 s on 8 vCPUs (AMD EPYC).", "LAK single points along a jump, with their models in local orbitals, in the DFT code (89 atoms): 2,003 s on 16 vCPUs (Intel Xeon 6975P-C).", "r²SCAN residual resistivity in the DFT code (89 atoms): 231 s on 16 vCPUs (Intel Xeon 6975P-C)."]}